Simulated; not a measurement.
{"step": "Si3H8* + F* → SiH3SiH2SiH2* + HF*", "covered_by": "F*, 8 in the cell, or 5.1 a nm²", "face": "IrSi(011)", "about": "Part of a network of reactions for the thermal atomic layer deposition of IrSi on itself. The slab was cut from the crystal at rev-vdW-DF2's lattice (a = 5.556, b = 3.295, c = 6.265 Å), and is 7.4 Å thick, with its lowest 50% of atoms held and Si outermost. In rev-vdW-DF2 it had the lowest surface energy, by only 1 to 3%, of 38 endings of 9 low-index faces that aren't polar, each in its smallest cell, at chemical potentials midway between those of the film's equilibria with its two neighbouring solids. In rev-vdW-DF2's tests of this slab with Cl, CO and an adatom, a finer k-mesh than the energies' moved an energy of adsorption by up to 0.03 eV (1.6%), and more held layers by 0.07 eV (4.1%), where the percentages are of those energies' mean size.", "method": "Plane-wave PAW DFT in our DFT code. rev-vdW-DF2 made the structures and vibrations, from starts that learned potentials proposed, and r²SCAN+rVV10, optB88-vdW and RPBE are single points on those structures. optB88-vdW is close kin to rev-vdW-DF2, so their agreement shows little. RPBE has no dispersion, so it binds large fragments too weakly, to the slab and to each other. A star marks what is adsorbed. Energies are electronic, with no zero-point energy unless they say so. PET-MAD ran with D3 dispersion. The slab is Ir48Si48, with its lowest 48 atoms held, in a cell of 1.57 nm² by 25 Å, with a dipole correction. Its k-mesh is 2×2 shifted for structures and 2×2 shifted for energies, which are extrapolated from a Gaussian smearing of 0.2 eV. Each energy had a search for lower electronic states. rev-vdW-DF2's also tested for a magnet, and the other methods have spin only where it found one. In a bond or a structure the slab's atoms are marked (s) and the layer's (l), and z is from the slab's highest atom under the layer alone. Atoms count as bonded within 1.22 times the sum of their covalent radii plus 0.1 Å, and hollows of different stacking aren't told apart. Wavenumbers are with the slab held still, so by the reduced mass the stretch of a bond to one of its atoms is too low, by up to about half where that atom is much the lighter. The layer is held still too, so the stretch of a heavy atom's bond to one of its light atoms can be several times too low. The layer's copies are spectators, and whatever the equation names is added to them. Every structure has that same count, which stay whole on the slab but are arranged anew, and its energy is taken against the layer alone, as its own search arranged it, which needn't be the lowest way. What is added can squeeze the spectators into the rest of a small cell, which can cost more than on a wide face at this coverage. Only a metal atom that is added, bare or in a complex, may bond to spectators, and not if one of its ligands is their like. Any other bond to one counts as another species, and so as another step. Whether such a layer would form, or last at a process's temperature, isn't tested here. Each reactant and product is at its lowest found, in a cell of its own with the whole layer. But Si3H8* was sought by landing the free molecule, so a lower form may lie behind a barrier. A path may pass through such a form, and the values still count from the given one.", "the_layer_alone_in_rev-vdW-DF2": {"copies_by_their_bonds": {"F to 1 Si": 8}}, "search": "The learned potential PET-MAD began 18 scans and 40 guesses with the bonds half made, tried tops in 96 further arrangements of the spectators, and refined the lowest. DFT tried 2 of its lowest paths, and a lower one may exist. Moves between sites, of the spectators too, are taken to be faster than the step.", "known_errors": ["Against 15 barriers of small molecules on Ru, Rh, Ir and NiAl, derived from measurements (three are those of functionals that match molecular beams, one of them RPBE), the mean absolute error was 0.41 eV (46% of the mean size) in rev-vdW-DF2, 0.50 (55%) in r²SCAN+rVV10, 0.35 (39%) in optB88-vdW and 0.16 (18%) in RPBE. On average rev-vdW-DF2 put the 7 from the gas 0.56 eV (77%) too low, the 5 splittings on the surface 0.29 eV (31%) too low and the 3 recombinations 0.28 eV (22%) too high. In rev-vdW-DF2, 29 differences between them of over 0.2 eV (0.87 on average) were 58% off, and 86% had the right sign. So rev-vdW-DF2 missed our pass mark (0.2 eV and 25%, with differences under 50% off and 85% right in sign). RPBE met it. Trends between faces are barely tested. No measured case had a halogen, a precursor or a large ligand, or was on Mo or a silicide.", "That check is of clean faces. Among spectators only two values were checked, water's binding among O on Ru and CO's barrier to burning among O on Rh (with 0.44 of a layer, against the measured 0.5), and the mean absolute error was 0.18 eV (20% of the mean size) in rev-vdW-DF2, 0.33 (37%) in r²SCAN+rVV10, 0.18 (21%) in optB88-vdW and 0.27 (30%) in RPBE. These are too few for a pass.", "A lower arrangement may exist. A fragment that is no step's reactant has seldom had such a start.", "Of 161 random states and tops on covered faces, a search twice as long from another seed found one lower by over 0.1 eV for 29 (18%), by 1.12 eV at most, and only a higher one for 25. It found one for 1 of the 2 that had none.", "In 14 random cases with no spin in the narrower cells, VASP's r²SCAN+rVV10 gave the saddles' heights over their two ends within 0.008 eV of this program's on average (1.0% of their mean size), and 0.04 eV at worst."], "outcome": "On the lowest proposed path DFT couldn't converge this step's saddle, so the barrier is only an estimate, which may be too high or too low. The top is no stationary point: DFT relaxed it with its reacting coordinates held where PET-MAD's path was highest, and with springs on any other bond within the adsorbate that was about to part. ", "top_above_the_products_eV": {"clean": {"rev-vdW-DF2": 2.04, "r²SCAN+rVV10": 2.24, "optB88-vdW": 1.89, "RPBE": 1.92}}, "in_rev-vdW-DF2": {"apart": {"Si3H8*": "H to 1 Ir (×2)", "F*": "F to 1 Si", "HF*": "no bond to the slab", "SiH3SiH2SiH2*": "Si to 2 Ir; H to 1 Ir"}, "at_the_top": {"bonds_to_the_slab_Å": {"Si1–Ir(s)": [2.42, 2.98], "Si1–Si(s)": [2.85], "H2–Ir(s)": [1.89], "Si5–Ir(s)": [2.44, 2.53], "Si5–Si(s)": [2.92], "H6–Ir(s)": [1.65], "H7–Ir(s)": [1.7], "F12–Si(s)": [1.8]}, "own_bonds_Å": {"Si1–H3": 1.5, "Si1–H4": 1.5, "Si1–Si5": 2.46, "Si5–H6": 1.77, "Si5–H7": 1.78, "Si5–Si8": 2.38, "Si8–H9": 1.49, "Si8–H10": 1.49, "Si8–H11": 1.49, "H2–F12": 1.21}, "bader_charge_e": 0.6, "bader_charges_e": {"Si1": 1.76, "Si5": 0.66, "Si8": 2.12, "F12": -0.77}, "work_function_eV": {"the_layer_alone": 6.68, "with_it": 5.98}, "wavenumbers_cm-1": "918i 54 71 132 151 152 170 201 218 239 301 353 412 429 462 476 486 501 505 521 621 652 812 901 906 910 962 1022 1261 1709 1831 2118 2129 2155 2174 2197", "to_the_nearest_spectators_Å": ["H2–F(l) 2.46", "H7–F(l) 2.80", "Si1–F(l) 2.92"]}}, "notes": ["Past the top further bonds part, to give SiH3SiHSiH2* + HF* + H*, so the path doesn't end at the equation's products."], "doubts": ["Some of these results are doubtful; see the notes after them."], "notes_on_the_results": {"doubts": ["In rev-vdW-DF2 2 of 4 starts of Si3H8* didn't stay as they were. The lowest of those became SiH3SiH2SiH2* + H*, 0.50 eV below the given state, which may be short-lived.", "On PET-MAD 23 of 56 starts of Si3H8* broke up, so it may split where it reaches the slab, as most of those starts put it in a ready hole in the layer. Its state is only the lowest that stayed whole.", "F*, with the layer, moves an atom of the slab by about 0.96 Å, so it doesn't simply lie on the face as that was cut.", "In rev-vdW-DF2 1 of 4 starts of F* didn't stay as they were. The lowest of those moved an atom of the surface by 1.8 Å, 0.23 eV below the given state, which may be short-lived.", "In rev-vdW-DF2 1 of 4 starts of SiH3SiH2SiH2* on the clean face didn't stay as they were. The lowest of those became SiH2SiH2* + SiH3*, 0.82 eV below the given state, which may be short-lived.", "Another path has a saddle in rev-vdW-DF2, at +0.76 eV from this top."]}, "run_times": ["a search for a fragment's layers with the learned potential PET-MAD (120 atoms): 2,787 s on 16 vCPUs (AMD EPYC).", "anneals by molecular dynamics, and relaxations with a learned potential, and not DFT (104 atoms): 129 s on one shared H100.", "relaxations with a learned potential, and not DFT (104 atoms): 2 s on one shared H100.", "rev-vdW-DF2 relaxation of a slab in our DFT code, 2 runs (104 atoms): 90 to 118 s each on 16 vCPUs (AMD EPYC).", "rev-vdW-DF2 single point on a slab in our DFT code, with a search for lower electronic states, 4 runs (104 to 116 atoms): 55 to 440 s each on 16 vCPUs (AMD EPYC, Intel Xeon).", "a search for a fragment's poses with the learned potential PET-MAD (107 atoms): 722 s on 16 vCPUs (AMD EPYC).", "a search for a step's saddles with the learned potential PET-MAD, 2 runs (108 to 116 atoms): 2,578 to 2,964 s each on 16 vCPUs (AMD EPYC, Intel Xeon).", "a search for a fragment's poses among spectators with the learned potential PET-MAD (115 atoms): 641 s on 16 vCPUs (Intel Xeon).", "rev-vdW-DF2 search for a saddle and its ends in our DFT code, with the learned potential PET-MAD choosing the steps (116 atoms): 14,112 s on 16 vCPUs (Intel Xeon).", "r²SCAN+rVV10 single point on a slab in our DFT code, with a search for lower electronic states, 2 runs (104 to 116 atoms): 221 to 240 s each on 16 vCPUs (Intel Xeon).", "optB88-vdW single point on a slab in our DFT code, with a search for lower electronic states, 2 runs (104 to 116 atoms): 58 to 78 s each on 16 vCPUs (AMD EPYC, Intel Xeon).", "RPBE single point on a slab in our DFT code, with a search for lower electronic states, 2 runs (104 to 116 atoms): 34 to 82 s each on 16 vCPUs (AMD EPYC, Intel Xeon).", "rev-vdW-DF2 force constants of an adsorbate by finite differences in our DFT code, 2 runs (116 atoms): 1,026 to 1,610 s each on 16 vCPUs (Intel Xeon)."]}